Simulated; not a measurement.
{"formula": "MnAu", "space_group": "P4/mmm", "property": "plasma frequency and Fermi velocity", "method": {"name": "r²SCAN", "program": "The DFT code and BoltzTraP2 26.3.1", "known_error": "In our tests on 28 metals, its plasma frequencies missed the measured ones by 13% in the median and were mostly too high, most of all in the magnets Fe and FeSn, at 1.7 and 2.6 times the measured."}, "notes": ["BoltzTraP2 interpolated the bands from 288 irreducible k-points. The sums over the Fermi surface are at 300 K, without spin–orbit coupling. The plasma frequency is Drude's, unscreened. All electrons are taken to have one mean free path λ, which isn't calculated. Correlations that make electrons heavier are left out.", "These are the figures of the magnetic order that is given, and can change much with that order.", "The remaining notes are on the crystal's structure and ground state.", "r²SCAN can give a metal moments that are too large, or that the real one lacks, and can choose the wrong order.", "r²SCAN's large moments on Mn made several metals' volumes over 5% too large in our tests."], "structure": {"cell": {"a": 3.283, "c": 3.052}, "sites": [["Mn", "1a", 0, 0, 0], ["Au", "1d", 0.5, 0.5, 0.5]], "relaxed_in": "r²SCAN", "starting_structure": "a calculated one from the Materials Project"}, "values": {"plasma_frequency_eV": 5.91, "rms_fermi_velocity_1e5_m_per_s": 8.01, "resistivity_times_mean_free_path_1e-16_ohm_m2": 11.5, "lowest_plasma_frequency_eV": 5.75, "highest_plasma_frequency_eV": 6.23, "resistivity_times_mean_free_path_along_best_axis_1e-16_ohm_m2": 10.3, "resistivity_times_mean_free_path_along_worst_axis_1e-16_ohm_m2": 12.2}, "ground_state": {"method": "r²SCAN", "program": "dft", "energy_above_hull_meV_per_atom": 0, "magnetic_order": "antiferromagnetic"}, "notes_on_the_results": {"notes": ["The plasma frequency is 5.75 eV in the ab plane and 6.23 along c, with a root mean square of 5.91.", "The resistivity times λ is 12.2 × 10⁻¹⁶ Ω m² in the ab plane and 10.3 along c, with a harmonic mean of 11.5.", "The remaining notes are on the crystal's structure and ground state.", "The crystal's relaxation began in space group Pm-3m with 2 atoms in the primitive cell, and didn't keep that symmetry."]}, "run_times": {"this_property": ["r²SCAN single point with band energies, 3 runs (4 atoms, 3,150 k-points, spin-polarised): from 8 s (bands at 126 k-points) to 10 s (bands at 288 k-points) on 16 vCPUs (AMD EPYC), summing to 27 s.", "BoltzTraP2, band interpolation and Boltzmann transport, 2 runs (4 atoms, 6 bands): 18 s (126 irreducible k-points) and 18 s (288 irreducible k-points) on 4 vCPUs (AMD EPYC).", "Together these used 9.6 vCPU-minutes."]}}